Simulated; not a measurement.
{"formula": "CsTc3Se4Br2", "space_group": "P2_1/c", "property": "Bader charges", "method": {"name": "r²SCAN+rVV10, with Bader's analysis of the density", "program": "our DFT code", "known_error": "In our tests on over 100 crystals, our DFT code's and VASP's mean charges of an element differed by 0.01 e in the median, and by about 0.3 e at most, in perchlorates, where our DFT code's match a calculation with all the electrons."}, "notes": ["Sites are numbered by element in the order of the structure's list, and are given only where an element's atoms differ by 0.05 e or more.", "A Bader charge is not an oxidation state: in a salt it's usually smaller, and in an alloy it also counts how the atoms share the space.", "Our own script averages the atoms' charges, and gives any maximum of the density on a bond between two like atoms of a non-metal or metalloid to those atoms.", "The remaining notes are on the crystal's structure and ground state.", "The gap in r²SCAN+rVV10 is typically 20 to 30% too narrow, by our tests."], "structure": {"cell": {"a": 6.551, "b": 18.659, "c": 9.91, "beta": 115.65}, "sites": [["Cs", "4e", 0.048, 0.1895, 0.0522], ["Tc", "4e", 0.1427, 0.5802, 0.1099], ["Tc", "4e", 0.1759, 0.0598, 0.6557], ["Tc", "4e", 0.2109, 0.0048, 0.4264], ["Se", "4e", 0.1068, 0.5233, 0.3292], ["Se", "4e", 0.1749, 0.6269, 0.8827], ["Se", "4e", 0.2385, 0.1367, 0.47], ["Se", "4e", 0.4849, 0.0158, 0.299], ["Br", "4e", 0.3254, 0.6968, 0.2512], ["Br", "4e", 0.4121, 0.1451, 0.8686]], "relaxed_in": "r²SCAN+rVV10", "starting_structure": "a calculated one from the Materials Project"}, "values": {"mean_charges_e": {"Cs": 0.85, "Tc": 0.72, "Se": -0.47, "Br": -0.57}, "charges_of_unlike_sites_e": {"Tc1": 0.75, "Tc2": 0.76, "Tc3": 0.66, "Se1": -0.47, "Se2": -0.45, "Se3": -0.47, "Se4": -0.5}, "mean_basin_volumes_Å3": {"Cs": 38.4, "Tc": 13.3, "Se": 30.0, "Br": 37.4}}, "ground_state": {"method": "r²SCAN+rVV10", "program": "our DFT code", "energy_above_hull_meV_per_atom": 0, "magnetic_order": "none"}, "run_times": {"this_property": ["Our DFT code, r²SCAN+rVV10 single point with Bader charges (40 atoms, 40 k-points): 1.9 min on 16 vCPUs (AMD EPYC)."]}}